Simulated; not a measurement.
{"formula": "RhIn8Bi2", "space_group": "Cm", "property": "electric field gradients and quadrupole couplings", "method": {"name": "r²SCAN", "program": "dft", "known_error": "In our tests on 74 crystals, 83 quadrupole couplings of various elements lay typically 10% from the measured ones, and within 25% four times in five, though small ones can be far off."}, "notes": ["The gradients are for atoms at rest. Vzz is the tensor's principal value of largest size. A coupling is the size of eQVzz/h, for the isotope's tabulated quadrupole moment Q (Stone, IAEA, INDC(NDS)-0833, 2021, and for Bi arXiv:2503.19488). A site's number counts its element's sites in the structure's order. The gradients are calculated with harder PAW data than usual, which can change the gradients at elements other than Bi by about a tenth.", "Spin–orbit coupling is left out, which can move the gradients at and beside In and Bi. In our tests it moved some heavy elements' by next to nothing, and Bi's in Bi₂Se₃ by over half."], "caution": "Some of these results are doubtful; see the notes after them.", "structure": {"cell": {"a": 18.221, "b": 4.206, "c": 8.612, "beta": 118.77}, "sites": [["Rh", "2a", 0, 0, 0], ["In", "2a", 0.0304, 0, 0.3509], ["In", "2a", 0.1269, 0, 0.9111], ["In", "2a", 0.2508, 0, 0.4543], ["In", "2a", 0.4098, 0, 0.3935], ["In", "2a", 0.4045, 0, 0.0444], ["In", "2a", 0.4754, 0, 0.7691], ["In", "2a", 0.6086, 0, 0.1942], ["In", "2a", 0.8295, 0, 0.7567], ["Bi", "2a", 0.6402, 0, 0.6493], ["Bi", "2a", 0.7691, 0, 0.1544]], "relaxed_in": "r²SCAN", "starting_structure": "a calculated one from the Alexandria database"}, "values": {"sites": {"Rh": {"Vzz_1e21_V_per_m2": 1.85, "asymmetry": 0.5}, "In1": {"Vzz_1e21_V_per_m2": -12.1, "asymmetry": 0.59, "isotope": "115In", "quadrupole_coupling_size_MHz": 225, "highest_NQR_line_MHz": 36.4}, "In2": {"Vzz_1e21_V_per_m2": -12.5, "asymmetry": 0.48, "isotope": "115In", "quadrupole_coupling_size_MHz": 233, "highest_NQR_line_MHz": 38.2}, "In3": {"Vzz_1e21_V_per_m2": 4.65, "asymmetry": 0.61, "isotope": "115In", "quadrupole_coupling_size_MHz": 86.8, "highest_NQR_line_MHz": 14.0}, "In4": {"Vzz_1e21_V_per_m2": -15.1, "asymmetry": 0.23, "isotope": "115In", "quadrupole_coupling_size_MHz": 281, "highest_NQR_line_MHz": 46.7}, "In5": {"Vzz_1e21_V_per_m2": 6.28, "asymmetry": 0.61, "isotope": "115In", "quadrupole_coupling_size_MHz": 117, "highest_NQR_line_MHz": 18.9}, "In6": {"Vzz_1e21_V_per_m2": 17.7, "asymmetry": 0.29, "isotope": "115In", "quadrupole_coupling_size_MHz": 331, "highest_NQR_line_MHz": 54.7}, "In7": {"Vzz_1e21_V_per_m2": 11.8, "asymmetry": 0.24, "isotope": "115In", "quadrupole_coupling_size_MHz": 221, "highest_NQR_line_MHz": 36.6}, "In8": {"Vzz_1e21_V_per_m2": -14.8, "asymmetry": 0.57, "isotope": "115In", "quadrupole_coupling_size_MHz": 277, "highest_NQR_line_MHz": 44.9}, "Bi1": {"Vzz_1e21_V_per_m2": -15.8, "asymmetry": 0.33, "Vzz_axis": "along b", "isotope": "209Bi", "quadrupole_coupling_size_MHz": 161, "highest_NQR_line_MHz": 26.5}, "Bi2": {"Vzz_1e21_V_per_m2": 15.5, "asymmetry": 0.14, "Vzz_axis": "at 34° to its shortest bond (to In)", "isotope": "209Bi", "quadrupole_coupling_size_MHz": 159, "highest_NQR_line_MHz": 26.4}}}, "ground_state": {"method": "r²SCAN", "program": "dft", "energy_above_hull_meV_per_atom": 92, "magnetic_order": "none"}, "notes_on_the_results": {"notes": ["At Bi1, a coarser mesh of k-points changes the gradient by 6%.", "At Bi2, a coarser mesh of k-points changes the gradient by 8%.", "By Löwdin's projections, Bi1's p orbital along the axis of Vzz holds 1.06 electrons, and the two across it 0.99 each on average; Bi2's p orbital along the axis of Vzz holds 0.99 electrons, and the two across it 1.04 each on average. These counts move charge from anions to cations, so they compare only between sites with like neighbours, and to about 0.03 electron. In our tests an imbalance of under 0.2 electron followed the gradient poorly.", "At Rh, In1, In2, In3, In4, In5, In6, In7 and In8, a coarser mesh of k-points may change the gradient by up to a quarter, or by 0.04 × 10²¹ V/m² where it is small."]}, "run_times": {"this_property": ["r²SCAN single point with electric field gradients, 2 runs (11 atoms, 800 eV cutoff): 61 s (288 k-points) and 1.8 min (640 k-points) on 16 vCPUs (AMD EPYC).", "r²SCAN single point (11 atoms, 288 k-points): 26 s on 16 vCPUs (AMD EPYC).", "Together these used 52 vCPU-minutes."]}}